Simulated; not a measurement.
{"formula": "Eu2GeSe4", "space_group": "P2_1", "property": "spontaneous polarisation and its reversal", "method": {"name": "r²SCAN+rVV10, by the Berry phase along a path from a relaxed non-polar structure, at 0 K", "program": "The DFT code, with our own scripts for that structure, the path, the branch and the barrier", "known_error": "The error of these figures isn't known, since our tests against measurement counted no such run."}, "notes": ["The search went on to far references, which take a large shear, or a shift of over 1.2 Å for some atom or 0.56 Å as a root mean square.", "Of six far references that were found, DFT was given only the two that a learned potential, PET-OMat, chose after relaxing each itself. No value here is the potential's.", "References were sought only in the crystal's primitive cell. An antipolar order that needs a larger cell wasn't tried, and could lie far lower, even below the crystal.", "The remaining notes are on the crystal's structure and ground state.", "A real form can lie above another if it is made at high pressure or temperature. DFT can also misrank two forms, as r²SCAN puts rutile above anatase, and hcp Co above bcc.", "r²SCAN can make the volume of a compound of divalent Eu 5% too small.", "r²SCAN puts europium's filled 4f states too high, so the real gap may be much wider than r²SCAN's.", "r²SCAN+rVV10 can choose the wrong magnetic order, or give one to a crystal that really has none."], "structure": {"cell": {"a": 6.881, "b": 7.07, "c": 8.227, "beta": 107.81}, "sites": [["Eu", "2a", 0.2247, 0, 0.0562], ["Eu", "2a", 0.2501, 0.9863, 0.5626], ["Ge", "2a", 0.2338, 0.5304, 0.8065], ["Se", "2a", 0.0206, 0.2693, 0.2623], ["Se", "2a", 0.0231, 0.259, 0.7508], ["Se", "2a", 0.4217, 0.5848, 0.0953], ["Se", "2a", 0.4254, 0.5686, 0.6135]], "relaxed_in": "r²SCAN+rVV10", "starting_structure": "a measured one from the Crystallography Open Database"}, "values": {"spontaneous_polarisation_μC_per_cm2": null, "switching_barrier_upper_bound_meV_per_atom": null, "polar_well_depth_upper_bound_meV_per_atom": null, "ideal_switching_field_upper_bound_MV_per_cm": null}, "ground_state": {"method": "r²SCAN+rVV10", "program": "dft", "energy_above_hull_meV_per_atom": 23, "magnetic_order": "ferromagnetic"}, "notes_on_the_results": {"notes": ["This run failed a check, so its figures are only in these notes, as calculated, and aren't given as values. In r²SCAN+rVV10 the crystal's own gap is only 0.10 eV, under our limit of 0.15 eV, below which a Berry phase may not be converged.", "The polarisation came out as 14.9 μC/cm², along −b. The polarisation is the change from the reference, a non-polar structure halfway to the reversed crystal, on the one branch that the Berry phase follows over 6 points of a path from there to the crystal, which are interpolated and not relaxed. It is the charge that this route carries, and one that moves other atoms, or turns whole molecules, can give another size or the opposite sign.", "Relaxed with its symmetry held, the reference has space group P2_1/m, and came out 10.7 meV per atom above the crystal.", "With its own axes and origin, it has a = 6.92 Å, b = 6.903 Å, c = 8.287 Å and beta = 107.63°, with Eu at 2e (0.2335, 0.25, 0.0602), Eu at 2e (0.2477, 0.25, 0.5604), Ge at 2e (0.7677, 0.25, 0.1936), Se at 2e (0.5846, 0.25, 0.3921), Se at 2e (0.5857, 0.25, 0.9028) and Se at 4f (0.0002, 0.0087, 0.7462).", "From the reference to the crystal, the crystal's sites move along the polarisation by Eu1 +0.32, Eu2 +0.42, Ge +0.11, Se1 +0.25, Se2 +0.20, Se3 −0.28 and Se4 −0.16 Å, measured from the mean of the Se atoms.", "Barrier to reversal: 10.7 meV per atom, since the reference is the top of the path. Another route could be easier.", "Ideal switching field: 6.5 MV/cm, from the path's steepest slope of the energy against the polarisation, with the whole crystal turning over at once. Real crystals switch at far lower fields, by moving the walls between domains, if they don't break down first.", "The path has a gap at every point that was calculated, and the reference's is 0.11 eV.", "A far one, in space group P-42_1c, lies 41.2 meV per atom above the crystal. It gives no polarisation, since it came out with no gap, or nearly none, which in a magnet may be a failing of the calculation.", "A far one, in space group Cmcm, lies 115 meV per atom above the crystal. It gives no polarisation, since it came out with no gap, or nearly none, which in a magnet may be a failing of the calculation.", "The remaining notes are on the crystal's structure and ground state.", "Another structure of this formula, one built by analogy with a form of Sr₂GeSe₄, in space group Ama2, lies 10 meV per atom below the crystal."]}, "run_times": {"this_property": ["r²SCAN+rVV10 relaxation, 7 runs (14 atoms, spin-polarised): from 32 s (48 k-points, 6 steps) to 92 s (54 k-points, 13 steps) on 16 vCPUs (AMD EPYC), summing to 6.4 min.", "r²SCAN+rVV10 single point (14 atoms, 96 k-points, spin-polarised): 24 s on 16 vCPUs (AMD EPYC).", "r²SCAN+rVV10 single point with band energies, 3 runs (14 atoms, 96 k-points, spin-polarised): from 27 s (bands at 27 k-points) to 42 s (bands at 129 k-points) on 16 vCPUs (AMD EPYC), summing to 96 s.", "r²SCAN+rVV10 single point with Berry-phase polarisation, 6 runs (14 atoms, 48 k-points, spin-polarised): 19 to 23 s each on 16 vCPUs (AMD EPYC), summing to 2.1 min.", "The learned potential PET-OMat, screening of polarisation-switching paths (14 atoms, 6 paths): 34 s on 4 vCPUs (AMD EPYC).", "Together these used 2.8 vCPU-hours."]}}